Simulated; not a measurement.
{"formula": "Sr2V3O9", "space_group": "Cc", "property": "lattice thermal conductivity", "of": {"temperature_K": 300}, "method": {"name": "the phonons' Boltzmann equation by relaxation times, with three-phonon and isotope scattering but none by spins, and wave-like tunnelling between branches, on forces from r²SCAN+U", "program": "The DFT code and phono3py 4.13, with our own scripts for the force constants", "known_error": "In our tests near 300 K, some in PBEsol, crystals that were too anharmonic for this method or had imaginary modes came out at 0.3 to 4 times the measured value."}, "notes": ["The crystal is taken as perfectly ordered, and any mixing of its elements on one kind of site, as in a solid solution, would usually lower the conductivity, and greatly if their masses differ widely.", "An element's sites are numbered in the order in which the structure lists them.", "Wavevectors q are in the reciprocal axes of the conventional cell.", "The remaining notes are on the crystal's structure and ground state.", "r²SCAN+U can choose the wrong magnetic order, or give one to a crystal that really has none.", "A U can give moments to a compound with one d electron that really has none, as it does the metal SrVO₃, and VO₂, whose ions really pair."], "caution": "Some of these results are doubtful; see the notes after them.", "structure": {"cell": {"a": 7.555, "b": 16.254, "c": 6.96, "beta": 119.86}, "sites": [["Sr", "4a", 0, 0.0483, 0], ["Sr", "4a", 0.0033, 0.3745, 0.5007], ["V", "4a", 0.0016, 0.4211, 0.0008], ["V", "4a", 0.0024, 0.1602, 0.5028], ["V", "4a", 0.22, 0.2448, 0.2195], ["O", "4a", 0.0023, 0.2126, 0.0093], ["O", "4a", 0.1161, 0.0988, 0.7289], ["O", "4a", 0.1435, 0.3601, 0.2379], ["O", "4a", 0.1646, 0.4821, 0.9722], ["O", "4a", 0.1702, 0.2236, 0.4726], ["O", "4a", 0.3343, 0.2746, 0.0279], ["O", "4a", 0.3381, 0.0193, 0.5319], ["O", "4a", 0.3618, 0.1388, 0.2616], ["O", "4a", 0.3885, 0.4025, 0.7794]], "relaxed_in": "r²SCAN+U (U = 1 eV on V)", "starting_structure": "a calculated one from the Materials Project"}, "values": {"conductivity_W_per_m_K": null}, "ground_state": {"method": "r²SCAN+U", "program": "dft", "energy_above_hull_meV_per_atom": 0, "magnetic_order": "antiferromagnetic"}, "notes_on_the_results": {"notes": ["The conductivity isn't settled, since the fitted force constants give imaginary phonons, among them one of 27i cm⁻¹ at q = (1/4, 1/12, 1/4) (in the Brillouin zone of Cc), with 49% of its kinetic energy on O (11% on O7) and 41% on Sr (21% on Sr1 and 20% on Sr2), so the crystal may be unstable at 0 K in this method, though the error from the fit or the k-points can be as large in a soft mode.", "With the imaginary modes simply left out, phono3py gives 1.4 W/(m K) at 300 K, as a mean over directions, with principal values from 1.2 to 1.7. That is by relaxation times and tunnelling, and without four-phonon scattering. It may be far off, and counts as no value. In our test in DFT, five real crystals with modes of up to 110i cm⁻¹ came out at 0.3 to 1.9 times their measured conductivities.", "The forces are those of the antiferromagnetic state that was calculated, at 0 K. Its spins or orbitals then have less symmetry than the crystal, so the fit averages the force constants over their domains, and misses the harmonic forces by 0.3%. Heat that the spins carry is left out, and so is their scattering of phonons. That scattering would lower the lattice's part, above all where the spins are disordered. In our test at 300 K, MnF₂, MnO and MnTe, and NiO and Fe₂O₃ with a U, came out at 0.7 to 1.4 times their measured conductivities, but Cr₂O₃ at 3.4 times.", "In its harmonic spectrum, by frozen waves, a mode at Γ or on the zone's boundary is too soft, beside the calculation's noise, to be sure of its frequency or that it's real."]}, "run_times": {"this_property": ["Drawing of randomly displaced supercells: 9 s on 4 vCPUs (AMD EPYC).", "r²SCAN+U single point, 58 runs (spin-polarised): from 70 s (168 atoms, 4 k-points) to 15 min (280 atoms, 4 k-points) on 16 vCPUs, summing to 4.5 h.", "r²SCAN+U single point, 14 runs (spin-polarised): from 6 s (168 atoms, 4 k-points) to 9 s (168 atoms, 2×2×2 k-mesh) on one H100 GPU, summing to 1.8 min.", "r²SCAN+U single point, 2 runs (168 atoms, 3 k-points, spin-polarised): 4.5 to 5.6 min each on 4 vCPUs (Intel Xeon 6975P-C).", "PBEsol+U single point, 3 runs (56 atoms, spin-polarised): from 56 s (18 k-points) to 4.0 min (60 k-points) on 4 vCPUs, summing to 5.9 min.", "PBEsol+U search for the lowest filling of the orbitals (56 atoms, 4 k-points, spin-polarised, light settings): 71 s on 4 vCPUs (AMD EPYC 9R45).", "PBEsol+U relaxation (56 atoms, 18 k-points, spin-polarised, 6 steps): 44 s on 16 vCPUs (AMD EPYC).", "PBEsol+U single point with band energies (56 atoms, 60 k-points, bands at 68 k-points, spin-polarised): 3.8 min on 16 vCPUs (AMD EPYC).", "PBEsol+U single point with band energies (56 atoms, 60 k-points, bands at 29 k-points, spin-polarised): 8 s on one H100 GPU.", "PBEsol+U DFPT permittivity and Born charges with their ground state (56 atoms, 24 k-points, further k-points of its own for the field's response, spin-polarised): 6.9 min on 16 vCPUs (Intel Xeon 6975P-C).", "phono3py, harmonic phonons, after a fit of force constants to given forces (28 atoms, 210 q-points): 30 min on 32 vCPUs (AMD EPYC).", "phono3py, phonon Boltzmann transport by relaxation times with three-phonon scattering, after a fit of force constants to given forces (28 atoms, 210 q-points): 22 min on 32 vCPUs (AMD EPYC).", "Together these used 104 vCPU-hours and 1.9 min of an H100."]}}